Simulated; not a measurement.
{"formula": "Ba7Ti(BO3)6", "space_group": "R-3", "property": "spin–orbit splittings at the band edges", "method": {"name": "r²SCAN with spin–orbit coupling", "program": "dft", "known_error": "In our tests on 11 semiconductors with no atom heavier than tellurium, r²SCAN's split-off energies were typically 5% under the measured ones (in Carrier and Wei, arXiv:cond-mat/0403409), while its gaps are usually too narrow, and its spin splittings have had only one test against measurement (Sakano et al., arXiv:1205.3005)."}, "notes": ["The bands, and so the gap, were made self-consistent with spin–orbit coupling, with no atom moved.", "The crystal has an inversion, which with time reversal keeps every level twofold, so no band's spins are split.", "Coordinates of k are in the reciprocal axes of the conventional cell.", "The remaining notes are on the crystal's structure and ground state.", "In a wide-gap oxide of Ti, V, Nb, Ta, Mo or W, the gap in r²SCAN is typically 0 to 15% below the measured edge of absorption, by our tests."], "structure": {"cell": {"a": 13.055, "c": 9.579}, "sites": [["Ba", "3a", 0, 0, 0], ["Ba", "18f", 0.0403, 0.4707, 0.3031], ["Ti", "3b", 0, 0, 0.5], ["B", "18f", 0.0595, 0.1908, 0.2521], ["O", "18f", 0.0079, 0.2544, 0.2098], ["O", "18f", 0.0362, 0.1411, 0.388], ["O", "18f", 0.0386, 0.8633, 0.1707]], "relaxed_in": "r²SCAN", "starting_structure": "a guess, made by putting other elements into another crystal's structure, and relaxing or resizing it with learned potentials"}, "values": {"r²SCAN_gap_without_the_coupling_eV": 3.07, "r²SCAN_gap_with_the_coupling_eV": 3.07, "valence_top_at": "near k = (0.08, 0.58, 0.25)", "conduction_bottom_at": "Γ", "valence_spin_splitting_meV": 0, "valence_spin_splitting_coefficient_α_eV_Å": 0, "conduction_spin_splitting_meV": 0, "conduction_spin_splitting_coefficient_α_eV_Å": 0}, "ground_state": {"method": "r²SCAN", "program": "dft", "energy_above_hull_meV_per_atom": 0, "magnetic_order": "none"}, "notes_on_the_results": {"notes": ["Without the coupling, the conduction edge at Γ has three levels within 80 meV. With it, the second pair of levels there lies 73 meV higher than the first, and the third 94 meV higher. The closest fit to one threefold level has a split-off energy of 29 meV. That doesn't count as a value, since unrelated levels can fit so small an energy by chance.", "Without the coupling, the valence edge isn't a threefold level that lies clear of the other bands, so it gets no split-off energy."]}, "run_times": {"this_property": ["r²SCAN+SOC single point with band energies (32 atoms, 3×3×3 k-mesh, with a search for the band edges over many further k-points): 23 s on 16 vCPUs (AMD EPYC)."]}}